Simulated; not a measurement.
{"formula": "Fr2LiCeI6", "space_group": "Fm-3m", "property": "band gap", "method": {"name": "HSE06, without phonons or spin–orbit coupling", "program": "dft", "known_error": "We have no test on such magnets, and in our tests on 44 magnetic insulators of 3d metals HSE06 missed the measured gap by 0.7 eV on average."}, "notes": ["Spin–orbit coupling, which is left out, may narrow this gap.", "In our tests on 207 iodides, it took 0.2 eV off the gap in the median, and up to 0.5.", "The remaining notes are on the crystal's structure and ground state.", "Nearly all the compounds of Fr from which the hull is built are copies of like elements' compounds, so a missing competing phase is likelier than usual.", "r²SCAN+U can choose the wrong magnetic order, or give one to a crystal that really has none."], "caution": "The crystal's structure or ground state is in some doubt; see the notes after the results.", "structure": {"cell": {"a": 12.239}, "sites": [["Fr", "8c", 0.25, 0.25, 0.25], ["Li", "4a", 0, 0, 0], ["Ce", "4b", 0.5, 0.5, 0.5], ["I", "24e", 0.2446, 0, 0]], "relaxed_in": "r²SCAN+U (U = 1 eV on Ce)", "starting_structure": "a guess, made by putting other elements into another crystal's structure, with its cell estimated from like compounds, by learned potentials and a fit to DFT's volumes"}, "values": {"band_gap_eV": 4.06, "gap_type": "direct", "valence_top_at": "Γ", "conduction_bottom_at": "Γ", "least_direct_gap_eV": 4.06, "band_gap_with_spin_orbit_eV": null, "sizes_of_the_largest_moments_within_atomic_spheres_μB": {"Ce": 1.0}}, "ground_state": {"method": "r²SCAN+U", "program": "dft", "energy_above_hull_meV_per_atom": 0, "band_gap_eV": 2.08, "band_gap_with_spin_orbit_eV": 2.01, "magnetic_order": "ferromagnetic", "kind_of_order_is_decided_in_this_method": false}, "notes_on_the_results": {"notes": ["Both edges belong to the majority spin.", "HSE06 with spin–orbit coupling isn't set up here for magnets. The change that the coupling makes in r²SCAN+U would leave a gap of 4.00 eV, but what it does to this partly filled shell there needn't hold in HSE06.", "The remaining notes are on the crystal's structure and ground state.", "The competing phase LiI in space group P6_3mc has its ions in tetrahedra, and isn't the usual form, which is rock salt.", "The magnetic order is undecided, since the lowest states are too close to rank with confidence. The spins lie 8.7 Å or more apart and hardly couple, so they would be paramagnetic at all but the lowest temperatures."]}, "run_times": {"this_property": ["HSE06 single point with band energies (10 atoms, 16 k-points, bands at 2 k-points, spin-polarised): 1.8 min on 32 vCPUs (Intel Xeon)."]}}